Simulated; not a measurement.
{"formula": "CuMnAsS4", "space_group": "Imma", "property": "phonon spectrum", "method": {"name": "harmonic phonons by finite displacements in r²SCAN", "program": "The DFT code for the forces and phonopy 4.13 for the interpolation, with our own scripts for the force constants and sums", "known_error": "In our tests on crystals that r²SCAN makes magnetic metals, the highest optical frequency at Γ, without any longitudinal shift, was typically 4% from the measured one and at worst 19% (12 crystals), but it gave a stable ferromagnet (hcp Co) a large imaginary mode in two programs."}, "notes": ["The force constants are from frozen waves at 5 distinct wavevectors, on a superlattice that is at least 14 Å across. The softest waves were calculated again with more k-points.", "The electrons are smeared by 0.15 eV, which weakens any anomaly that comes from the Fermi surface.", "The sums over the modes are given whether or not the crystal survives to each temperature, and leave out anharmonicity, thermal expansion, the electrons' part and the spins' part.", "The k-points can move a metal's low modes far: in our tests a denser mesh raised one by half in one metal, and made a large imaginary one real in another.", "An instability that the Fermi surface causes between the calculated wavevectors could be missed, as could a weak one to a uniform strain.", "The Debye temperature is that of a Debye spectrum with the same mean frequency, and can lie far from the usual one, which rests on the sound waves.", "The dispersion's lines are in the reciprocal axes of the conventional cell, and run from Γ up to the wave that doubles the primitive cell. A point with * is interpolated, which is least sure for the lowest branches, and can make a real mode imaginary.", "Wavevectors q are in the reciprocal axes of the conventional cell.", "The remaining notes are on the crystal's structure and ground state.", "Without a U, r²SCAN can turn an insulating sulfide or selenide with moments into a metal, as r²SCAN did GaV₄S₈ in our tests, though most such metals had no gap in HSE06 either.", "r²SCAN can give a metal moments that are too large, or that the real one lacks, and can choose the wrong order."], "structure": {"cell": {"a": 7.084, "b": 7.119, "c": 10.049}, "sites": [["Cu", "4e", 0, 0.25, 0.6216], ["Mn", "4a", 0, 0, 0], ["As", "4c", 0.25, 0.25, 0.25], ["S", "8h", 0, -0.0005, 0.7629], ["S", "8i", 0.2336, 0.25, 0.0022]], "relaxed_in": "r²SCAN", "starting_structure": "a calculated one from the Alexandria database"}, "values": {"has_imaginary_modes": false, "highest_frequency_cm-1": 361, "optical_frequencies_at_gamma_cm-1": [58, 90, 101, 102, 106, 110, 113, 115, 116, 127, 139, 165, 170, 182, 191, 194, 205, 210, 211, 216, 225, 227, 229, 229, 230, 234, 240, 247, 254, 256, 260, 292, 299, 308, 332, 339, 343, 351, 354], "frequencies_at_zone_boundary_cm-1": {"q = (0, 0, 1)": [28, 55, 80, 81, 97, 101, 107, 113, 117, 128, 128, 130, 148, 156, 159, 161, 164, 168, 172, 174, 186, 186, 192, 195, 214, 220, 222, 239, 244, 256, 271, 272, 278, 283, 290, 299, 311, 316, 326, 331, 341, 346], "q = (0, 1/2, 1/2)": [39, 54, 61, 82, 86, 96, 100, 103, 109, 115, 126, 138, 146, 158, 161, 164, 170, 171, 189, 191, 199, 200, 204, 216, 217, 223, 227, 228, 231, 240, 251, 258, 271, 283, 305, 310, 311, 313, 319, 326, 353, 361], "q = (1/2, 0, 1/2)": [65, 65, 74, 76, 102, 103, 110, 112, 112, 121, 135, 136, 140, 147, 149, 154, 158, 171, 178, 186, 188, 195, 203, 212, 218, 221, 228, 230, 234, 247, 255, 265, 271, 276, 292, 295, 310, 316, 325, 327, 334, 355], "q = (1/2, 1/2, 0)": [78, 78, 81, 81, 103, 103, 113, 113, 117, 117, 131, 131, 141, 141, 151, 151, 171, 171, 193, 193, 196, 196, 202, 202, 208, 208, 216, 216, 242, 242, 264, 264, 272, 272, 300, 300, 321, 321, 329, 329, 336, 336]}, "dispersion_cm-1": {"(ζ, 0, 0)": {"ζ = 0": [0, 0, 0, 58, 90, 101, 102, 106, 110, 113, 115, 116, 127, 139, 165, 170, 182, 191, 194, 205, 210, 211, 216, 225, 227, 229, 229, 230, 234, 240, 247, 254, 256, 260, 292, 299, 308, 332, 339, 343, 351, 354], "ζ = 1/2*": [54, 69, 84, 85, 101, 108, 108, 112, 112, 114, 122, 132, 137, 145, 157, 160, 166, 174, 179, 185, 194, 196, 196, 208, 213, 217, 219, 228, 246, 258, 258, 259, 268, 268, 296, 300, 302, 322, 325, 334, 339, 344], "ζ = 1": [28, 55, 80, 81, 97, 101, 107, 113, 117, 128, 128, 130, 148, 156, 159, 161, 164, 168, 172, 174, 186, 186, 192, 195, 214, 220, 222, 239, 244, 256, 271, 272, 278, 283, 290, 299, 311, 316, 326, 331, 341, 346]}, "(0, ζ, 0)": {"ζ = 0": [0, 0, 0, 58, 90, 101, 102, 106, 110, 113, 115, 116, 127, 139, 165, 170, 182, 191, 194, 205, 210, 211, 216, 225, 227, 229, 229, 230, 234, 240, 247, 254, 256, 260, 292, 299, 308, 332, 339, 343, 351, 354], "ζ = 1/2*": [46, 48, 70, 89, 94, 97, 100, 103, 104, 109, 119, 139, 140, 143, 151, 168, 190, 191, 191, 195, 197, 200, 207, 207, 211, 214, 222, 227, 236, 244, 258, 259, 268, 274, 305, 305, 310, 310, 328, 341, 344, 357], "ζ = 1": [28, 55, 80, 81, 97, 101, 107, 113, 117, 128, 128, 130, 148, 156, 159, 161, 164, 168, 172, 174, 186, 186, 192, 195, 214, 220, 222, 239, 244, 256, 271, 272, 278, 283, 290, 299, 311, 316, 326, 331, 341, 346]}, "(0, 0, ζ)": {"ζ = 0": [0, 0, 0, 58, 90, 101, 102, 106, 110, 113, 115, 116, 127, 139, 165, 170, 182, 191, 194, 205, 210, 211, 216, 225, 227, 229, 229, 230, 234, 240, 247, 254, 256, 260, 292, 299, 308, 332, 339, 343, 351, 354], "ζ = 1/2*": [46, 47, 50, 76, 84, 101, 103, 107, 112, 112, 117, 129, 135, 149, 152, 164, 179, 185, 185, 192, 196, 200, 204, 215, 216, 221, 225, 237, 244, 255, 256, 260, 265, 273, 292, 296, 314, 320, 329, 335, 348, 355], "ζ = 1": [28, 55, 80, 81, 97, 101, 107, 113, 117, 128, 128, 130, 148, 156, 159, 161, 164, 168, 172, 174, 186, 186, 192, 195, 214, 220, 222, 239, 244, 256, 271, 272, 278, 283, 290, 299, 311, 316, 326, 331, 341, 346]}}, "density_of_states": {"bin_width_cm-1": 20, "percent_of_modes": [0, 1, 2, 4, 5, 11, 6, 6, 6, 10, 10, 6, 6, 6, 3, 6, 7, 4, 0]}, "mean_frequency_cm-1": 198, "mean_frequency_by_element_cm-1": {"Cu": 128, "Mn": 199, "As": 138, "S": 230}, "debye_temperature_of_the_mean_frequency_K": 379, "widest_gap_cm-1": 0, "zero_point_energy_meV_per_atom": 36.8, "vibrational_free_energy_meV_per_atom": {"50 K": 36, "100 K": 33, "200 K": 18, "298 K": -9, "600 K": -131, "1000 K": -352}, "vibrational_entropy_J_per_K_mol_atoms": {"50 K": 2.5, "100 K": 9.0, "200 K": 21.1, "298 K": 29.9, "600 K": 46.5, "1000 K": 59.1}, "isochoric_heat_capacity_J_per_K_mol_atoms": {"50 K": 5.5, "100 K": 13.7, "200 K": 20.8, "298 K": 22.9, "600 K": 24.4, "1000 K": 24.7}, "isochoric_specific_heat_at_298_K_J_per_g_K": 0.498, "mean_on_site_force_constant_N_per_m": {"Cu": 74, "Mn": 147, "As": 104, "S": 110}, "rms_displacement_along_one_axis_at_298_K_Å": {"Cu": 0.106, "Mn": 0.085, "As": 0.108, "S": 0.093}, "rms_displacement_along_one_axis_at_0_K_Å": {"Cu": 0.049, "Mn": 0.044, "As": 0.046, "S": 0.052}, "rms_displacement_by_axis_at_298_K_Å": {"Cu": {"a": 0.105, "b": 0.109, "c": 0.104}, "Mn": {"a": 0.089, "b": 0.085, "c": 0.081}, "As": {"a": 0.094, "b": 0.13, "c": 0.094}, "S": {"a": 0.095, "b": 0.095, "c": 0.09}}}, "ground_state": {"method": "r²SCAN", "program": "dft", "energy_above_hull_meV_per_atom": 58, "magnetic_order": "ferromagnetic"}, "notes_on_the_results": {"notes": ["The zone's boundary is listed only where a wave doubles the cell. The softest mode there has 92% of its kinetic energy on As, and moves the atoms mostly along b. As moves furthest.", "The spectrum has no gap wider than 6 cm⁻¹.", "The forces are those of its calculated ferromagnetic order at 0 K."]}, "run_times": {"this_property": ["r²SCAN single point, 73 runs (spin-polarised): from 19 s (14 atoms, 6×6×6 k-mesh) to 5.0 min (28 atoms, 256 k-points) on 16 vCPUs, summing to 1.9 h.", "phonopy, phonon spectrum and thermal properties from given force constants (14 atoms): 2 s on 4 vCPUs (AMD EPYC).", "phonopy, phonon density of states from given force constants (14 atoms): 2 s on 4 vCPUs (AMD EPYC).", "phonopy, phonon dispersion from given force constants (14 atoms): 1 s on 4 vCPUs (AMD EPYC).", "Together these used 31 vCPU-hours."]}}